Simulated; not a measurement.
{"formula": "La2SnF8", "space_group": "C2/m", "property": "pair of antisites", "of": {"defect": "La and Sn on each other's sites", "charge": 0}, "method": {"name": "r²SCAN supercell, relaxed in a fixed cell", "program": "dft", "known_error": "It wasn't checked against measurement; in our tests larger cells changed it by up to 0.52 eV, and may change it by more where the two atoms aren't neighbours or leave their sites."}, "notes": ["Only the neutral defect was calculated, though in a crystal with a gap a charged one may cost less.", "The values leave out spin–orbit coupling.", "The remaining notes are on the crystal's structure and ground state.", "The gap of a halide in r²SCAN is typically 25 to 35% too narrow, by our tests."], "structure": {"cell": {"a": 14.515, "b": 4.006, "c": 5.841, "beta": 112.19}, "sites": [["La", "4i", 0.3286, 0, 0.3261], ["Sn", "2a", 0, 0, 0], ["F", "4i", 0.0973, 0, 0.4479], ["F", "4i", 0.1754, 0, 0.9542], ["F", "4i", 0.2896, 0, 0.6859], ["F", "4i", 0.4731, 0, 0.2219]], "relaxed_in": "r²SCAN", "starting_structure": "a calculated one from the Alexandria database"}, "values": {"energy_to_exchange_two_nearby_atoms_eV": null}, "ground_state": {"method": "r²SCAN", "program": "dft", "energy_above_hull_meV_per_atom": 64, "magnetic_order": "none"}, "notes_on_the_results": {"notes": ["Its energy isn't settled. The crystal itself has a lower form, into which the defect lets it relax. With both atoms back on their own sites, the supercell of 99 atoms relaxes to 3 meV per atom under the crystal, or 0.28 eV in all. There F has moved furthest, by 0.59 Å, and to within 0.1 Å the space group is P1. In a supercell of 99 atoms that repeats every 12.0 Å, the calculation gave −0.18 eV for the exchange of La–Sn (4.17 Å). The swap is set against the supercell relaxed without it, which lies 0.28 eV under the undistorted crystal. A lone swap's energy in this crystal may be very different, so nothing here counts as a value. A learned potential (PET-OMat) gave DFT its first guess."]}, "run_times": {"this_property": ["The learned potential PET-OMat, relaxations of a supercell with an antisite pair (99 atoms, 3 defect positions): 85 s on 16 vCPUs (AMD EPYC).", "r²SCAN relaxation in a fixed cell, 4 runs (99 atoms, 4 k-points): from 44 s (7 steps) to 67 s (8 steps) on 16 vCPUs (AMD EPYC), summing to 3.5 min.", "r²SCAN single point, 10 runs (99 atoms): from 32 s (4 k-points, spin-polarised) to 70 s (16 k-points) on 16 vCPUs (AMD EPYC), summing to 7.7 min.", "r²SCAN single point, 2 runs (11 atoms): 5 s (36 k-points) and 8 s (144 k-points) on 4 vCPUs (AMD EPYC).", "Together these used 3.4 vCPU-hours.", "Its runs, timed or not, include those on the perfect crystal."]}}